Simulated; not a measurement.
{"material": "amorphous Si₆₃Zn₂₅Al₁₂ oxide", "nominal_atomic_percent": {"Al": 4.46, "O": 62.83, "Si": 23.42, "Zn": 9.29}, "how_its_cells_were_made": "The learned potential PET-MAD-S 1.6 cooled 6 melts of about 99 atoms (starting temperature 3900 to 4500 K) at 86 to 98 K/ps, with its pressure corrected to DFT's, to 45% of their starting temperature, and then to 300 K in a few ps. VASP, in r²SCAN+rVV10 without spin, then relaxed each glass's atoms and volume at 0 K. Springs kept the hot anions from pairing. So fast a quench leaves more disorder than a real glass has, and the composition may really crystallise or unmix.", "cell": "Number 3 of 6. One cell's values scatter about the glass's.", "atoms_in_the_cell": {"Al": 4, "O": 61, "Si": 23, "Zn": 9}, "structure": {"method": "A learned potential's quench, last relaxed in r²SCAN+rVV10 by our DFT code.", "cubic_cell_side_angstrom": 10.964, "positions_angstrom": {"Al": [[8.96, 8.11, 1.71], [7.43, 9.67, 6.84], [10.67, 3.12, 2.46], [0.25, 8.83, 3.94]], "O": [[1.57, 7.69, 3.73], [8.52, 9.04, 0.14], [3.32, 2.69, 1.78], [4.3, 1.3, 10.69], [6.7, 2.73, 7.82], [10.13, 2.21, 7.87], [3.23, 10.54, 4.88], [3.73, 6.0, 1.95], [0.21, 9.18, 5.64], [5.04, 1.45, 5.93], [5.24, 4.23, 3.17], [4.2, 9.68, 0.07], [5.77, 2.06, 1.75], [8.09, 5.16, 4.02], [7.62, 3.86, 1.91], [6.53, 5.85, 9.37], [0.9, 6.04, 5.72], [10.8, 4.92, 7.87], [1.69, 6.79, 0.64], [1.08, 8.7, 10.12], [10.56, 10.8, 10.42], [3.11, 7.55, 5.86], [9.97, 1.91, 3.45], [2.71, 1.0, 7.09], [7.15, 2.86, 5.26], [5.57, 4.51, 0.55], [2.1, 9.26, 1.54], [9.49, 3.87, 5.83], [10.68, 8.31, 1.46], [7.36, 5.31, 6.41], [0.62, 2.35, 1.13], [7.48, 8.55, 5.37], [2.19, 4.38, 0.34], [0.31, 10.55, 3.3], [10.96, 7.57, 7.71], [2.83, 1.94, 4.53], [0.51, 10.2, 8.01], [2.18, 0.09, 9.82], [9.58, 8.19, 3.64], [3.05, 5.42, 4.38], [8.77, 10.61, 4.18], [9.08, 9.41, 7.36], [5.34, 6.74, 3.95], [6.61, 8.94, 8.37], [7.37, 0.51, 6.8], [8.22, 6.51, 1.74], [6.0, 7.28, 0.41], [5.38, 9.42, 6.34], [3.96, 6.06, 10.3], [4.6, 10.63, 8.64], [1.32, 3.81, 2.94], [4.88, 5.97, 6.97], [8.07, 0.54, 10.08], [3.97, 8.13, 8.26], [3.66, 0.26, 2.09], [7.49, 8.88, 2.65], [0.97, 3.11, 6.32], [9.19, 0.1, 1.62], [10.0, 4.65, 2.2], [2.26, 6.14, 7.91], [4.48, 8.87, 2.72]], "Si": [[6.04, 3.66, 1.85], [1.87, 3.29, 1.47], [3.6, 6.86, 7.33], [1.1, 8.26, 0.72], [9.04, 10.65, 0.04], [8.26, 9.07, 4.06], [2.09, 6.71, 4.86], [0.72, 6.18, 7.36], [0.82, 10.19, 9.61], [8.0, 4.25, 5.36], [2.91, 5.8, 0.54], [9.79, 0.36, 3.1], [5.05, 9.27, 7.91], [8.51, 5.11, 2.45], [4.31, 1.56, 1.31], [6.51, 1.87, 6.43], [10.54, 3.55, 7.0], [10.61, 9.06, 7.11], [3.79, 10.9, 9.99], [3.66, 9.64, 1.61], [4.36, 5.57, 3.37], [5.56, 5.89, 10.63], [3.49, 0.99, 5.71]], "Zn": [[6.32, 6.73, 5.67], [7.11, 8.2, 10.06], [0.92, 1.3, 7.35], [6.01, 7.7, 2.28], [2.05, 0.44, 3.54], [8.33, 1.5, 8.48], [4.3, 9.0, 4.73], [6.32, 4.66, 7.92], [1.92, 3.6, 4.76]]}}, "density": {"method": "The volume that VASP's r²SCAN+rVV10 gave after the learned potential's quench.", "known_error": "It was 4% from the measured density (root mean square) in 45 oxide glasses and dense films.", "g_per_cm3": 2.92}, "thermal_conductivity": {"method": "Calculated by the harmonic theory of Allen and Feldman, in r²SCAN+rVV10 without spin, by our plane-wave PAW DFT code. That relaxed the cell's atoms again at its volume, to 0.003 eV/Å, and found its force constants by perturbation theory, at 500 eV and Γ. They were interpolated to 4×4×4 wavevectors, with the long-ranged forces of the Born charges. A mode's diffusivity sums its couplings to the others by the heat flux, and we gave that sum's delta function a Gaussian's standard deviation of 1.5 meV, which is four spacings of the lower half of the modes. The modes have Bose–Einstein statistics, and the structure is frozen at every temperature. Anharmonicity, the long free paths of sound waves, any electrons' heat and a film's interfaces are left out.", "known_error": "It usually reads low, and it failed its check on films. For about 55 bulk oxide glasses at room temperature, it gave a median 0.8 of the measured value, and 0.65 to 1.1 for eight in ten. About a quarter of those were measured as diffusivities, which we multiplied by our own heat capacities. For 19 oxide and nitride films the median was 0.8 too, but that range was 0.5 to 1.6, and it predicted the changes between one laboratory's films no better than assuming none. In–Zn and In–Ga–Zn oxides read 0.45 to 0.75, and no oxide of Hf or Zr could be checked. Other temperatures are nearly unchecked, and the cold values can be much lower still, as Si₃N₄'s was at 100 K.", "cautions": ["Some of these results are doubtful; see the notes after them."], "at_300_k_w_per_m_k": 0.757, "along_x_y_and_z_at_300_k_w_per_m_k": [0.823, 0.78, 0.667], "by_temperature_w_per_m_k": {"100 K": 0.404, "150 K": 0.543, "200 K": 0.638, "250 K": 0.706, "300 K": 0.757, "400 K": 0.827, "500 K": 0.87, "600 K": 0.899}, "notes_on_the_results": {"cautions": ["In this cell, some interpolated modes away from Γ are imaginary, and are left out."]}}, "dielectric_response": {"method": "Perturbation theory in r²SCAN+rVV10 by our DFT code, on a shifted 2×2×2 mesh, with the ions' part from the harmonic modes at Γ. One soft mode can dominate that part in a cell.", "known_error": "These weren't themselves checked against measurements. In 356 oxide cells both constants were a median 2% above those of a method in VASP, whose static constant erred by about 25% against measured oxides. That one was 1.6 to 1.8 times too high for five of nine films with much La or Zr, and only 0.4 to 0.6 of the four highest measured constants, those of Nb₂O₅, SrTa₂O₆, LaLuO₃ and a bismuth borate.", "electronic_dielectric_constant": 2.48, "static_dielectric_constant": 5.82, "mean_born_charges_e": {"Al": 2.75, "O": -1.67, "Si": 3.13, "Zn": 2.07}}, "run_times": ["r²SCAN+rVV10 relaxation, perturbation theory with a field and Allen–Feldman sums in our DFT code (97 atoms): 399 s on 16 vCPUs (AMD EPYC)."]}